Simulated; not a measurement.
{"formula": "K4ZnPu3O12", "space_group": "Im-3m", "property": "relaxed structure and formation energy", "method": {"name": "r²SCAN", "program": "dft", "known_error": "On compounds of Pa to Cm in our tests, with or without rVV10, it missed over 50 measured formation enthalpies by 0.07 to 0.08 eV per atom and 147 volumes by 2.2% on average."}, "notes": ["A learned potential took the relaxation's first steps, and DFT finished it. No distortion of lower symmetry was looked for, except any that an order of spins or orbitals brings, so the crystal may be unstable against one.", "The values with spin–orbit coupling rest on a further run, with no atom moved and the spins started along c. All the others leave it out. With Pa to Cm we haven't tested the coupling's effect on the formation energy against measurement, and it can differ much between functionals and between programs.", "The hull is built from a list of measured and predicted phases of these elements, in the same method. Most of those were relaxed by a learned potential and then loosely by DFT, which in a few left the potential's cell as it was.", "In our tests the cohesive energies of Th to Cm missed by up to 1 eV per atom.", "The density takes Pu's mass number as 244.", "A label such as O1 counts that element's sites, in the structure's order.", "The formation energy is relative to bcc K, hcp Zn, distorted δ-Pu (not its usual form, antiferromagnetic in r²SCAN, unlike the real metal) and O₂ molecules.", "Our list of phases has no other structure of this formula, so none was compared.", "A partly filled 5f shell has several states in r²SCAN, and a calculation can end in one that is up to 0.1 eV per atom above the lowest, with another gap and another ranking of the magnetic orders.", "The moments on plutonium are the spins alone, without the orbital moment, which opposes the spin and is usually as large or larger. The real moments on plutonium, and their order, may be quite different, or they may vanish.", "Plutonium has no stable isotope, so this crystal is radioactive.", "Its two gaps alone don't show whether spin–orbit coupling has inverted the bands.", "With spin–orbit coupling a gap in r²SCAN is usually too narrow, unless the bands are inverted, so it needn't be nearer the real one than the gap without.", "r²SCAN can choose the wrong magnetic order, or give one to a crystal that really has none."], "structure": {"cell": {"a": 8.36}, "sites": [["K", "8c", 0.25, 0.25, 0.25], ["Zn", "2a", 0, 0, 0], ["Pu", "6b", 0, 0.5, 0.5], ["O", "12d", 0.25, 0, 0.5], ["O", "12e", 0.2659, 0, 0]], "relaxed_in": "r²SCAN", "before_relaxation": {"source": "a calculated one from the Alexandria database", "space_group": "Im-3m", "cell": {"a": 8.447}, "sites": [["K", "8c", 0.25, 0.25, 0.25], ["Zn", "2a", 0, 0, 0], ["Pu", "6b", 0, 0.5, 0.5], ["O", "12d", 0.25, 0, 0.5], ["O", "12e", 0.2661, 0, 0]]}}, "values": {"formation_energy_eV_per_atom": -2.422, "energy_above_hull_meV_per_atom": 59, "cohesive_energy_eV_per_atom": 4.86, "band_gap_eV": 0.37, "density_g_per_cm3": 6.51, "volume_Å3_per_atom": 14.6, "magnetic_order": "ferromagnetic", "kind_of_order_is_decided_in_this_method": true, "net_moment_μB_per_formula_unit": 6.0, "formation_energy_with_spin_orbit_eV_per_atom": -2.494, "band_gap_with_spin_orbit_eV": 0.1, "dimensions_of_bonding": 3, "is_polar": false, "nearest_neighbours_Å": {"Pu–O": 1.96, "Zn–O": 2.22, "K–O": 2.96}, "neighbours": {"K": "12 O at 2.96 Å [KO₁₂ cuboctahedron]", "Zn": "6 O at 2.22 Å [ZnO₆ octahedron]", "Pu": "6 O (2 at 1.96 and 4 at 2.09 Å) [PuO₆ octahedron]", "O1": "2 Pu at 2.09 Å (180° apart) and 4 K at 2.96 Å", "O2": "1 Pu at 1.96 Å, 1 Zn at 2.22 Å and 4 K at 2.96 Å"}, "shortest_distances_of_other_pairs_Å": {"K–Zn": 3.62, "K–Pu": 3.62}, "lowest_mixture_of_other_formulas": [{"formula": "K2Pu2O7", "space_group": "P-1", "share_of_atoms": 0.55, "formation_energy_eV_per_atom": -2.639, "structure_is_by_analogy": true}, {"formula": "K2PuO4", "space_group": "I4/mmm", "share_of_atoms": 0.35, "formation_energy_eV_per_atom": -2.475, "structure_is_from": "the Materials Project"}, {"formula": "ZnO", "space_group": "P6_3mc", "share_of_atoms": 0.1, "formation_energy_eV_per_atom": -1.636, "structure_is_from": "the Materials Project"}], "energy_above_that_mixture_meV_per_atom": 59}, "notes_on_the_results": {"notes": ["Through its 6 O, Zn shares corners with 6 Pu. Through its 6 O, Pu shares corners with 2 Zn and 4 Pu (Pu–O–Pu 180°). That count leaves out K.", "Whether the band gap is direct is left open, since the calculated cell is nearly 4 copies of a smaller one, whose bands it folds together. r²SCAN puts the filled 5f levels of plutonium too high and the empty ones too low, so the real gap may be much wider than r²SCAN's, as it was by 1.5 to 2 eV in our tests of three dioxides."]}, "run_times": {"relaxation_and_ground_state": ["The learned potential PET-OMat, first guess at the structure, which DFT may not use (20 atoms): 9 s on 4 vCPUs (Intel Xeon).", "r²SCAN single point, 6 runs: from 17 s (20 atoms, 4×4×4 k-mesh, light settings) to 65 s (40 atoms, 32 k-points, spin-polarised, light settings) on 4 vCPUs (Intel Xeon), summing to 3.8 min.", "r²SCAN single point, 13 runs (spin-polarised): from 12 s (20 atoms, 6×6×6 k-mesh) to 5.3 min (80 atoms, 64 k-points) on 16 vCPUs (Intel Xeon), summing to 17 min.", "r²SCAN relaxation, 2 runs (spin-polarised): 43 s (20 atoms, 4×4×4 k-mesh, 5 steps) and 2.8 min (40 atoms, 128 k-points, 4 steps) on 16 vCPUs (Intel Xeon).", "r²SCAN single point with band energies, 3 runs (20 atoms, spin-polarised): from 19 s (4×4×4 k-mesh, bands at 14 k-points) to 28 s (256 k-points, bands at 12 k-points) on 16 vCPUs (Intel Xeon), summing to 75 s.", "r²SCAN+SOC single point with band energies, 2 runs (20 atoms, 4×4×4 k-mesh): 2.1 min (bands at 14 k-points) and 3.4 min (with a search for the band edges over many further k-points) on 16 vCPUs.", "Together these used 7.6 vCPU-hours."]}}